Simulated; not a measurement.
{"formula": "Li2SrGeS4", "space_group": "I-42m", "property": "spin–orbit splittings at the band edges", "method": {"name": "r²SCAN with spin–orbit coupling", "program": "dft", "known_error": "In our tests on 11 semiconductors with no atom heavier than tellurium, r²SCAN's split-off energies were typically 5% under the measured ones (in Carrier and Wei, arXiv:cond-mat/0403409), while its gaps are usually too narrow, and its spin splittings have had only one test against measurement (Sakano et al., arXiv:1205.3005)."}, "notes": ["The bands, and so the gap, were made self-consistent with spin–orbit coupling, with no atom moved.", "Coordinates of k are in the reciprocal axes of the conventional cell.", "The remaining notes are on the crystal's structure and ground state.", "The gap in r²SCAN is typically 20 to 30% too narrow, by our tests."], "values": {"r²SCAN_gap_without_the_coupling_eV": 2.56, "r²SCAN_gap_with_the_coupling_eV": 2.56, "valence_top_at": "zone-boundary point k = (0, 0, 1)", "conduction_bottom_at": "zone-boundary point k = (0, 0, 1)", "valence_spin_splitting_meV": 0, "valence_spin_splitting_coefficient_α_eV_Å": "under 0.05", "conduction_spin_splitting_meV": 0, "conduction_spin_splitting_coefficient_α_eV_Å": "under 0.05"}, "measured": ["Measured: band gap 3.75 eV (powder, optical absorption edge).", "Measured: band gap 3.75 eV (tetragonal)."], "structure": {"cell": {"a": 6.561, "c": 7.823}, "sites": [["Li", "4d", 0, 0.5, 0.25], ["Sr", "2a", 0, 0, 0], ["Ge", "2b", 0, 0, 0.5], ["S", "8i", 0.1958, 0.1958, 0.3379]], "relaxed_in": "r²SCAN", "starting_structure": "a measured one from the Crystallography Open Database"}, "ground_state": {"method": "r²SCAN", "program": "dft", "energy_above_hull_meV_per_atom": 0, "magnetic_order": "none"}, "notes_on_the_results": {"notes": ["Without the coupling, neither edge is a threefold level that lies clear of the other bands, so no split-off energy is given.", "Spins at the valence edge: the band's two branches lie within 1 meV of each other. Near the zone-boundary point k = (0, 0, 1) they have no splitting that is linear in k, or one with a coefficient under 0.05 eV Å.", "Spins at the conduction edge: the band's two branches lie within 1 meV of each other. Near the zone-boundary point k = (0, 0, 1) they have no splitting that is linear in k, or one with a coefficient under 0.05 eV Å."]}, "run_times": {"this_property": ["r²SCAN+SOC single point with band energies (8 atoms, 75 k-points, with a search for the band edges): 34 s on 16 vCPUs (AMD EPYC)."]}}